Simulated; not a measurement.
{"formula": "HfNb3", "space_group": "Immm", "property": "relaxed structure and formation energy", "method": {"name": "r²SCAN", "program": "dft", "known_error": "On alloys and other crystals with few anions or none in our tests, it missed measured formation enthalpies by 0.05 eV per atom and volumes by 1.5% on average. Its competing phases and elements may have used any of our builds. Put on one zero, their energies agreed within 0.13 meV per atom in nine of ten, but about one magnetic run in fifty ended in another state."}, "notes": ["A learned potential took the relaxation's first steps, and DFT finished it. No distortion of lower symmetry was looked for, except any that an order of spins or orbitals brings, so the crystal may be unstable against one.", "The values with spin–orbit coupling rest on a further run, with no atom moved. All the others leave it out.", "The hull is built from a list of measured and predicted phases of these elements, in the same method. Most of those were relaxed by a learned potential and then loosely by DFT, which in a few left the potential's cell as it was.", "In our tests the cohesive energies of 22 transition metals missed by 0.4 eV per atom on average, and a compound carries its elements' errors in proportion.", "The states at the Fermi level are averaged over about 0.1 eV.", "A label such as Nb1 counts that element's sites, in the structure's order.", "The formation energy is relative to hcp Hf and bcc Nb."], "structure": {"cell": {"a": 3.356, "b": 4.861, "c": 9.3}, "sites": [["Hf", "2a", 0, 0, 0], ["Nb", "2c", 0.5, 0.5, 0], ["Nb", "4j", 0.5, 0, 0.2638]], "relaxed_in": "r²SCAN", "before_relaxation": {"source": "a calculated one, made by putting other elements into a structure from the Materials Project or the Crystallography Open Database and relaxing it with the learned potential PET-OMat", "space_group": "Immm", "cell": {"a": 3.381, "b": 4.84, "c": 9.373}, "sites": [["Hf", "2a", 0, 0, 0], ["Nb", "2c", 0.5, 0.5, 0], ["Nb", "4j", 0.5, 0, 0.2626]]}}, "values": {"formation_energy_eV_per_atom": 0.045, "energy_above_hull_meV_per_atom": 45, "cohesive_energy_eV_per_atom": 6.37, "band_gap_eV": 0.0, "states_at_fermi_level_per_eV_per_atom": 1.42, "unenhanced_sommerfeld_coefficient_mJ_per_K2_per_mol_of_atoms": 3.34, "density_g_per_cm3": 10.01, "volume_Å3_per_atom": 18.96, "magnetic_order": "none", "formation_energy_with_spin_orbit_eV_per_atom": 0.042, "band_gap_with_spin_orbit_eV": 0.0, "states_at_fermi_level_with_spin_orbit_per_eV_per_atom": 1.42, "dimensions_of_bonding": 3, "is_polar": false, "nearest_neighbours_Å": {"Nb–Nb": 2.76, "Hf–Nb": 2.95}, "neighbours": {"Hf": "12 Nb (4 at 2.95, 4 at 2.97 and 4 at 3.28 Å) and 2 Hf at 3.36 Å", "Nb1": "10 Nb (4 at 2.76, 2 at 3.36 and 4 at 3.45 Å) and 4 Hf at 2.95 Å", "Nb2": "10 Nb (6 at 2.76 to 2.96 and 4 at 3.36 to 3.45 Å) and 4 Hf (2 at 2.97 and 2 at 3.28 Å)"}, "lowest_mixture_of_other_formulas": [{"formula": "Nb", "share_of_atoms": 0.75}, {"formula": "Hf", "share_of_atoms": 0.25}], "energy_above_that_mixture_meV_per_atom": 45}, "notes_on_the_results": {"notes": ["Another structure of this formula, one from Alexandria in space group Cmcm, lies 12 meV per atom above the crystal.", "No lower state came from starting with parallel or opposed spins."]}, "run_times": {"relaxation_and_ground_state": ["The learned potential PET-MAD, first guess at the structure, which DFT may not use (4 atoms): 16 s on 4 vCPUs (AMD EPYC).", "r²SCAN single point, 16 runs: from 4 s (4 atoms, 120 k-points, spin-polarised) to 37 s (4 atoms, 432 k-points, spin-polarised, light settings) on 4 vCPUs, summing to 3.0 min.", "r²SCAN relaxation (4 atoms, 480 k-points, 6 steps): 24 s on 4 vCPUs (Intel Xeon Platinum 8124M).", "r²SCAN relaxation (4 atoms, 2,880 k-points, 7 steps): 16 s on 16 vCPUs (AMD EPYC).", "r²SCAN single point with band energies (4 atoms, 640 k-points, bands at 438 k-points): 11 s on 4 vCPUs (AMD EPYC 9R45).", "r²SCAN single point with density of states (4 atoms, 2,000 k-points): 15 s on 4 vCPUs (AMD EPYC).", "r²SCAN+SOC single point with density of states (4 atoms, 2,000 k-points): 46 s on 4 vCPUs (AMD EPYC).", "Together these used 24 vCPU-minutes."]}}